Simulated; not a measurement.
{"formula": "La4SnSi3", "space_group": "Cm", "property": "Bader charges", "method": {"name": "r²SCAN, with Bader's analysis of the density", "program": "our DFT code", "known_error": "In our tests on over 100 crystals, our DFT code's and VASP's mean charges of an element differed by 0.01 e in the median, and by about 0.3 e at most, in perchlorates, where our DFT code's match a calculation with all the electrons."}, "notes": ["A Bader charge is not an oxidation state: in a salt it's usually smaller, and in an alloy it also counts how the atoms share the space.", "Our own script averages the atoms' charges, and gives any maximum of the density on a bond between two like atoms of a non-metal or metalloid to those atoms.", "Electrons between the atoms, as in an electride, count as an atom's unless the density has a maximum there.", "The values leave out spin–orbit coupling."], "caution": "The crystal's structure or ground state is in some doubt; see the notes after the results.", "structure": {"cell": {"a": 13.804, "b": 4.67, "c": 6.811, "beta": 90.59}, "sites": [["La", "2a", 0, 0, 0], ["La", "2a", 0.1006, 0, 0.5064], ["La", "2a", 0.2676, 0, -0.0014], ["La", "2a", 0.8189, 0, 0.5264], ["Sn", "2a", 0.4484, 0, 0.3161], ["Si", "2a", 0.4553, 0, 0.7134], ["Si", "2a", 0.6361, 0, 0.8225], ["Si", "2a", 0.6461, 0, 0.1888]], "relaxed_in": "r²SCAN", "starting_structure": "a calculated one from the Open Quantum Materials Database"}, "values": {"mean_charges_e": {"La": 1.24, "Sn": -1.11, "Si": -1.28}, "mean_basin_volumes_Å3": {"La": 25.7, "Sn": 32.8, "Si": 27.9}}, "ground_state": {"method": "r²SCAN", "program": "our DFT code", "energy_above_hull_meV_per_atom": 30, "magnetic_order": "ferromagnetic", "kind_of_order_is_decided_in_this_method": false}, "notes_on_the_results": {"notes": ["The remaining notes are on the crystal's structure and ground state.", "The magnetic order is undecided, since a rougher run with opposed spins, which are slight within the atomic spheres, ended near or below parallel spins and wasn't followed up. DFT often gives a metal weak moments that the real one lacks, so this one's may not be real."]}, "run_times": {"this_property": ["Our DFT code, r²SCAN single point with Bader charges (8 atoms, 432 k-points, spin-polarised): 87 s on 16 vCPUs (AMD EPYC)."]}}